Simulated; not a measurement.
{"formula": "Cd4ZnTe5", "space_group": "R3m", "property": "a calculation that gave no result", "of": {"calculation": "a switching path"}, "method": {"name": "a switching path, for the crystal as relaxed in r²SCAN+rVV10", "program": "The DFT code for the ground state"}, "notes": ["The remaining notes are on the crystal's structure and ground state.", "Without spin–orbit coupling, a narrow gap in r²SCAN+rVV10 of a compound of Sb, Te, Hg or Tl can be too wide as well as too narrow.", "With spin–orbit coupling a gap in r²SCAN+rVV10 is usually too narrow, so it needn't be nearer the real one than the gap without."], "structure": {"cell": {"a": 4.543, "c": 55.94}, "sites": [["Cd", "3a", 0, 0, 0], ["Cd", "3a", 0, 0, 0.1969], ["Cd", "3a", 0, 0, 0.4015], ["Cd", "3a", 0, 0, 0.5985], ["Zn", "3a", 0, 0, 0.7997], ["Te", "3a", 0, 0, 0.1465], ["Te", "3a", 0, 0, 0.3512], ["Te", "3a", 0, 0, 0.5482], ["Te", "3a", 0, 0, 0.7526], ["Te", "3a", 0, 0, 0.9497]], "relaxed_in": "r²SCAN+rVV10", "starting_structure": "a calculated one from the Alexandria database"}, "ground_state": {"method": "r²SCAN+rVV10", "program": "dft", "energy_above_hull_meV_per_atom": 14, "magnetic_order": "none"}, "notes_on_the_results": {"notes": ["The polarisation would be the change from a reference, a non-polar structure halfway to the reversed crystal, and each one that DFT was given couldn't be relaxed, or changed too far as it relaxed. The search found only far references, which take a large shear, or a shift of over 1.2 Å for some atom or 0.56 Å as a root mean square. A real crystal may well not switch by so long a route. Of three far references that were found, DFT was given only the nearest two."]}, "run_times": {"this_calculation": ["The learned potential PET-OMat, screening of polarisation-switching paths (10 atoms, 3 paths): 21 s on 4 vCPUs (AMD EPYC).", "r²SCAN+rVV10 relaxation, 5 runs (10 atoms): from 22 s (405 k-points, 3 steps) to 29 s (162 k-points, 6 steps) on 16 vCPUs (Intel Xeon), summing to 2.2 min.", "r²SCAN+rVV10 single point (10 atoms, 384 k-points): 20 s on 16 vCPUs (Intel Xeon).", "Together these used 41 vCPU-minutes."]}}